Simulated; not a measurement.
{"formula": "La2NiRu", "space_group": "P2_1/m", "property": "orbital make-up of the electronic states", "method": {"name": "r²SCAN, with Löwdin's projections of the states", "program": "our DFT code", "known_error": "In our tests on 61 crystals, our DFT code and VASP agreed within 0.05 eV on a centre and 1 point on a share nine times in ten, but another choice of orbitals often changes a share by 10 to 60% of itself, and typically moves a centre by 0.1 eV, or by 0.3 for an early metal's d and 0.7 for a metal's p."}, "notes": ["Our DFT code projects the states on free atoms' orbitals, made orthogonal by Löwdin's method, and our own script averages over energy, so counts and shares are approximate.", "A shell's centre is the mean energy of the middle 80% of its filled states, over all its element's atoms, and its marks are the means around their 10% and 90% points. Its count includes its share of the bonds, so a formally empty shell has one too.", "Energies are from the Fermi level, and states are counted down to −12 eV, or −17 for La 5d. A shell may have gaps between its marks, so its centre is a mean and needn't be a level. Weight in a distant band can pull a mark far out, and the centre too.", "Densities of states are of both spins, and are converged to about 5%, except beside narrow peaks and in dips. Those at the Fermi level are averaged over about 0.1 eV, so beside a steep edge they take in its tail.", "The rest of the states lies in shells that aren't named, such as most elements' outer s, or in no orbital, as between the atoms. Most metals' empty p shells aren't projected on, so their neighbours' counts and shares take in part of that weight.", "The d shell of La is wide enough to take in part of the neighbours' states, so its weight in the filled states and at the Fermi level can be too high.", "The f shell of La is empty in the free atom, so its count is mixed in from other states, and its weight in the filled states and at the Fermi level depends much on the projection."], "structure": {"cell": {"a": 6.152, "b": 4.003, "c": 7.926, "beta": 108.5}, "sites": [["La", "2e", 0.2225, 0.25, 0.4238], ["La", "2e", 0.2264, 0.25, 0.9374], ["Ni", "2e", 0.6395, 0.25, 0.2867], ["Ru", "2e", 0.6471, 0.25, 0.7827]], "relaxed_in": "r²SCAN", "starting_structure": "a calculated one from the Alexandria database"}, "values": {"filled_shells": {"La 5d": {"electrons_per_atom": 2.2, "centre_eV": -1.87, "lower_mark_eV": -3.4, "upper_mark_eV": -0.5}, "La 4f": {"electrons_per_atom": 0.2, "centre_eV": -1.37, "lower_mark_eV": -2.6, "upper_mark_eV": -0.4}, "Ni 3d": {"electrons_per_atom": 8.9, "centre_eV": -1.6, "lower_mark_eV": -2.5, "upper_mark_eV": -0.7}, "Ru 4d": {"electrons_per_atom": 7.5, "centre_eV": -1.73, "lower_mark_eV": -2.9, "upper_mark_eV": -0.6}}, "states_at_the_fermi_level_per_eV_per_atom": 0.38, "mean_states_per_eV_per_atom_in_ranges_from_the_fermi_level": {"−1.5 to 0 eV": 1.74, "−0.3 to 0 eV": 0.54, "0 to 0.3 eV": 0.43, "0 to 1.5 eV": 0.86}, "shares_at_the_fermi_level_percent": {"La 5d": 36, "Ru 4d": 22, "Ni 3d": 18, "La 4f": 4, "the rest": 20}, "states_at_the_fermi_level_per_eV_per_atom_of_its_element": {"La 5d": 0.28, "La 4f": 0.029, "Ni 3d": 0.28, "Ru 4d": 0.33}}, "ground_state": {"method": "r²SCAN", "program": "our DFT code", "energy_above_hull_meV_per_atom": 44, "magnetic_order": "none"}, "notes_on_the_results": {"notes": ["Within 1.5 eV of the Fermi level the density of states, per eV and atom and averaged over about 0.1 eV, is highest (2.53) at −1.30 eV. It stays above half of that from −2.73 to −0.38 eV, which reaches beyond those 1.5 eV. Within 1.5 eV of the Fermi level it is lowest (0.34) at −0.05 eV."]}, "run_times": {"this_property": ["Our DFT code, r²SCAN single point with density of states (8 atoms, 270 k-points, 1,584-point k-mesh for the density of states): 36 s on 16 vCPUs (AMD EPYC)."]}}